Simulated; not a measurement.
{"formula": "Tl2Rh2PuO6", "space_group": "C2/m", "property": "relaxed structure and formation energy", "method": {"name": "r²SCAN", "program": "dft", "known_error": "On compounds of Pa to Cm in our tests, with or without rVV10, it missed over 50 measured formation enthalpies by 0.07 to 0.08 eV per atom and 147 volumes by 2.2% on average."}, "notes": ["A learned potential took the relaxation's first steps, and DFT finished it. No distortion of lower symmetry was looked for, except any that an order of spins or orbitals brings, so the crystal may be unstable against one.", "The values with spin–orbit coupling rest on a further run, with no atom moved and the spins started along c. All the others leave it out. With Pa to Cm we haven't tested the coupling's effect on the formation energy against measurement, and it can differ much between functionals and between programs.", "The hull is built from a list of measured and predicted phases of these elements, in the same method. Most of those were relaxed by a learned potential and then loosely by DFT, which in a few left the potential's cell as it was.", "In our tests the cohesive energies of 22 transition metals missed by 0.4 eV per atom on average, and a compound carries its elements' errors in proportion.", "In our tests the cohesive energies of Th to Cm missed by up to 1 eV per atom.", "Without spin–orbit coupling, which lowers free atoms of Tl, Pb, Bi and Po, the cohesive energy is too high.", "The density takes Pu's mass number as 244.", "A label such as O1 counts that element's sites, in the structure's order.", "The formation energy is relative to hcp Tl, fcc Rh, distorted δ-Pu (not its usual form, antiferromagnetic in r²SCAN, unlike the real metal) and O₂ molecules.", "Our list of phases has no other structure of this formula, so none was compared.", "A partly filled 5f shell has several states in r²SCAN, and a calculation can end in one that is up to 0.1 eV per atom above the lowest, with another gap and another ranking of the magnetic orders.", "The moments on plutonium are the spins alone, without the orbital moment, which opposes the spin and is usually as large or larger. The real moments on plutonium, and their order, may be quite different, or they may vanish.", "Plutonium has no stable isotope, so this crystal is radioactive.", "Its gap is called direct or indirect in the zone of the magnetic cell, which is twice as large as the crystal's primitive cell and folds its bands. r²SCAN puts the filled 5f levels of plutonium too high and the empty ones too low, so the real gap may be much wider than r²SCAN's, as it was by 1.5 to 2 eV in our tests of three dioxides.", "r²SCAN can choose the wrong magnetic order, or give one to a crystal that really has none."], "caution": "Some of these results are doubtful; see the notes after them.", "values": {"formation_energy_eV_per_atom": -1.511, "energy_above_hull_meV_per_atom": 58, "cohesive_energy_eV_per_atom": 4.72, "band_gap_eV": 0.07, "gap_is_direct": false, "least_direct_gap_eV": 0.18, "density_g_per_cm3": 9.18, "volume_Å3_per_atom": 15.7, "magnetic_order": "antiferromagnetic", "kind_of_order_is_decided_in_this_method": false, "net_moment_μB_per_formula_unit": 0.0, "formation_energy_with_spin_orbit_eV_per_atom": -1.492, "band_gap_with_spin_orbit_eV": 0.0, "dimensions_of_bonding": 3, "is_polar": false, "nearest_neighbours_Å": {"Rh–O": 2.07, "Pu–O": 2.24, "Tl–O": 2.82}, "neighbours": {"Tl": "6 O (2 at 2.82 and 4 at 2.85 Å) and 3 Tl (2 at 3.17 and 1 at 3.18 Å)", "Rh": "6 O (4 at 2.07 and 2 at 2.09 Å) [RhO₆ octahedron, angles 80 to 96°]", "Pu": "6 O at 2.24 Å [PuO₆ octahedron, angles 79 to 101°]", "O1": "2 Rh at 2.09 Å, 1 Pu at 2.24 Å and 2 Tl at 2.82 Å", "O2": "2 Rh at 2.07 Å, 1 Pu at 2.24 Å and 2 Tl at 2.85 Å"}, "shortest_distances_of_other_pairs_Å": {"Rh–Pu": 3.14, "Rh–Rh": 3.16, "Tl–Rh": 3.31}, "lowest_mixture_of_other_formulas": [{"formula": "Tl3RhO3", "space_group": "P2_1/m", "share_of_atoms": 0.38, "formation_energy_eV_per_atom": -0.75, "structure_is_by_analogy": true}, {"formula": "Tl3Rh16O32", "space_group": "P-1", "share_of_atoms": 0.32, "formation_energy_eV_per_atom": -0.96, "structure_is_by_analogy": true}, {"formula": "PuO2", "space_group": "Fm-3m", "share_of_atoms": 0.273, "formation_energy_eV_per_atom": -3.581, "structure_is_from": "the Materials Project"}, {"formula": "Rh", "share_of_atoms": 0.027}], "energy_above_that_mixture_meV_per_atom": 58}, "structure": {"cell": {"a": 5.416, "b": 9.639, "c": 6.616, "beta": 89.97}, "sites": [["Tl", "4g", 0, 0.3351, 0], ["Rh", "4h", 0, 0.3344, 0.5], ["Pu", "2c", 0, 0, 0.5], ["O", "4i", 0.3594, 0, 0.6675], ["O", "8j", 0.1734, 0.1791, 0.3378]], "relaxed_in": "r²SCAN", "before_relaxation": {"source": "a calculated one from the Alexandria database", "space_group": "C2/m", "cell": {"a": 5.502, "b": 9.543, "c": 6.792, "beta": 90.77}, "sites": [["Tl", "4g", 0, 0.3333, 0], ["Rh", "4h", 0, 0.3333, 0.5], ["Pu", "2c", 0, 0, 0.5], ["O", "4i", 0.3537, 0, 0.6619], ["O", "8j", 0.1728, 0.1756, 0.338]]}}, "notes_on_the_results": {"notes": ["Through its 6 O, Tl shares faces with 2 Rh, edges with 3 Tl, and corners with 6 Rh and 6 Pu. Through its 6 O, Rh shares faces with 2 Tl, edges with 3 Rh and 3 Pu, and corners with 6 Tl. Through its 6 O, Pu shares edges with 6 Rh, and corners with 12 Tl.", "The magnetic order is undecided, since the lowest states are too close to rank with confidence.", "With spin–orbit coupling it has no gap, as the valence and conduction bands touch."]}, "run_times": {"relaxation_and_ground_state": ["The learned potential PET-OMat, first guess at the structure, which DFT may not use (11 atoms): 8 s on 4 vCPUs (AMD EPYC).", "r²SCAN single point, 3 runs (11 atoms, spin-polarised): from 1.7 min (60 k-points) to 2.3 min (144 k-points, light settings) on 4 vCPUs (Intel Xeon), summing to 6.1 min.", "r²SCAN single point, 11 runs (spin-polarised): from 13 s (22 atoms, 80 k-points, light settings) to 8.0 min (22 atoms, 270 k-points) on 16 vCPUs, summing to 16 min.", "r²SCAN relaxation, 2 runs (11 atoms, spin-polarised): 3.0 min (540 k-points, 2 steps) and 6.1 min (240 k-points, 13 steps) on 16 vCPUs (Intel Xeon).", "r²SCAN single point with band energies, 3 runs (22 atoms, spin-polarised): from 85 s (72 k-points, bands at 16 k-points) to 3.6 min (270 k-points, bands at 188 k-points) on 16 vCPUs (Intel Xeon), summing to 7.1 min.", "r²SCAN+SOC single point with band energies (22 atoms, 72 k-points, bands at 16 k-points): 23 min on 16 vCPUs (AMD EPYC).", "Together these used 15 vCPU-hours."]}}